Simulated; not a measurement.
{"reaction": "[Be(NEt2)2]2 → 2 Be(NEt2)2", "what": "Splitting the dimer of bis(diethylamido)beryllium, in the gas", "ligands": {"NEt2": "diethylamido"}, "about": "Each species is calculated as one uncharged molecule in vacuum, in its lowest form found, whatever its form in a real solid, liquid or vapour. Molecules are chosen to fill series, and some have never been made.", "series": ["Splitting the dimer of M(NEt2)2, in the gas", "Splitting the dimer of BeZ2, in the gas"], "method": {"program": "The DFT code, in Gaussian basis sets, with all electrons and scalar relativity (X2C).", "structures": "Shapes, conformers and spins were searched with the learned potential OrbMol-v2. The lowest few of each spin were then relaxed in PBE0-D3(BJ), which also gave the harmonic vibrations. That used x2c-TZVPPall on C and H, and the energies' basis on other atoms.", "energies": "Single points on those structures, each with a search for lower electronic states, in x2c-TZVPPall (quadruple zeta from K on) with added diffuse functions, and with no counterpoise correction. Open shells are unrestricted, and so is a singlet where that lowers it. Each species has the spin that is lowest in ωB97M-V, which is the main method. ωB97M(2) is a double hybrid.", "thermal_terms": "An ideal gas at 1 bar, of rigid rotors with PBE0-D3(BJ)'s unscaled harmonic vibrations. The entropy of modes under about 100 cm⁻¹ is damped by Grimme's formula. Only one conformer counts, so entropies and free energies of floppy molecules are rough. All the methods share these terms, and the spin–orbit shift.", "charges_and_bond_orders": "Intrinsic charges and spin populations come from the DFT code's own form of intrinsic atomic orbitals, and bond orders are Wiberg–Mayer indices in similar orbitals.", "spin_orbit_coupling": "Only degenerate radicals' first-order lowering is counted, from their PBE0 orbitals, or for a free atom from the DFT code's built-in PBE atom."}, "check_against_measurements": "This reaction counts as unchecked, as the check had too few cases like it. On 20 measured enthalpies of splitting dimers (halides of Li, Na, K, Al, Ga, In, Sn and Fe, and Al2Me6), ωB97M-V is off by a mean of 5 kJ/mol (3.1%), and passes the marks that were set beforehand.", "check_of_the_search": "Of 139 random reactions that were searched again, with 2.5 times the effort and other random starts, 0 of 263 species and 2 of 32 saddles came out over 4 kJ/mol lower. The largest fall in a barrier was 41 kJ/mol (13%). The reaction enthalpies moved by a mean of 0.1 kJ/mol (0.04%). That leaves out 1 whose repeat hadn't ended.", "products_less_reactants": {"enthalpy_at_298_K_kJ_per_mol": {"ωB97M-V": 207.9, "PBE0-D3(BJ)": 210.0, "r²SCAN-D4": 199.8, "ωB97M(2)": 206.9}, "agreement": "The 4 values agree on its sign. They span 10 kJ/mol, or 5% of ωB97M-V's.", "its_parts_kJ_per_mol": {"ωB97M-V electronic energy": 219.8, "spin–orbit shift": 0.0, "PBE0-D3(BJ) zero-point energy": -16.5, "heating to 298 K": 4.5}, "PBE0-D3(BJ)_entropy_at_298_K_J_per_mol_K": 259, "ωB97M-V_Gibbs_energy_at_1_bar_kJ_per_mol": {"298 K": 131, "500 K": 79, "700 K": 28}, "D3(BJ)_dispersion's_part_of_PBE0's_value_kJ_per_mol": 61.3}, "ceilings_on_the_rate": {"method": "A rough ceiling, as no path was searched: the equilibrium constant, times the rate at which the two products would rejoin if every collision of hard spheres 5 Å across did so, and at most kT/h. A barrier to rejoining, a change of spin or the need to line up makes the real rate lower, perhaps by powers of ten. It's the forward rate alone, in the high-pressure limit, so a small molecule at a reactor's pressure can be far slower, and a surface far faster. The rates aren't checked against measurements, and an error of 10 kJ/mol changes one 8-fold at 300 °C. The methods share their entropies, whose error can be tenfold too, and isn't in the spread.", "200 °C": {"log10_of_the_rate_per_s": {"ωB97M-V": -0.1, "PBE0-D3(BJ)": -0.3, "r²SCAN-D4": 0.8, "ωB97M(2)": 0.0}, "spread_across_methods_in_powers_of_ten": 1.1, "in_ωB97M-V": {"set_by": "the products' parting", "ΔH_kJ_per_mol": 206, "log10_of_the_prefactor_of_exp(−ΔH/RT)_per_s": 22.7}}, "300 °C": {"log10_of_the_rate_per_s": {"ωB97M-V": 3.8, "PBE0-D3(BJ)": 3.6, "r²SCAN-D4": 4.5, "ωB97M(2)": 3.9}, "spread_across_methods_in_powers_of_ten": 0.9, "in_ωB97M-V": {"set_by": "the products' parting", "ΔH_kJ_per_mol": 205, "log10_of_the_prefactor_of_exp(−ΔH/RT)_per_s": 22.5}}, "400 °C": {"log10_of_the_rate_per_s": {"ωB97M-V": 6.5, "PBE0-D3(BJ)": 6.4, "r²SCAN-D4": 7.2, "ωB97M(2)": 6.6}, "spread_across_methods_in_powers_of_ten": 0.8, "in_ωB97M-V": {"set_by": "the products' parting", "ΔH_kJ_per_mol": 204, "log10_of_the_prefactor_of_exp(−ΔH/RT)_per_s": 22.3}}}, "species": [{"species": "[Be(NEt2)2]2", "name": "bis(diethylamido)beryllium dimer", "formula": "C16H40Be2N4", "spin": "singlet", "starts_relaxed": {"by the learned potential": 96, "by DFT, until clearly higher": 2}, "in_PBE0-D3(BJ)": {"bonds_to_the_centre": [{"ligand": "NEt2", "count": 2, "distances_Å": {"Be–N": 1.538}, "bond_order": 0.49, "relaxed_force_constant_N_per_m": 378, "ligand's_intrinsic_charge_e": -0.79}, {"ligand": "NEt2", "count": 2, "binds": "bridging", "distances_Å": {"Be–N": [1.7, 1.703]}, "sum_of_those_bonds'_orders": 0.57, "ligand's_intrinsic_charge_e": -0.75}], "angles_degrees": {"N–Be–N": [98, 130, 132]}, "distance_between_the_centres_Å": 2.202, "bond_order_between_the_centres": 0.0, "centre's_charge_e": {"intrinsic": 1.54, "Bader": 1.69}, "dipole_moment_D": 0.64, "highest_filled_level_eV": -5.56, "orbital_gap_eV": 5.32, "zero_point_energy_kJ_per_mol": 1484.4, "entropy_at_298_K_J_per_mol_K": 760, "strongest_harmonic_infrared_bands_[cm⁻¹,km/mol]": [[1103, 276], [1233, 242], [1252, 239], [1407, 229], [3120, 370]], "atoms_Å": "Be 0.000 0.000 0.000; C 2.410 2.718 -0.921; C 1.762 1.934 0.213; N 0.416 1.480 -0.047; C -0.535 2.538 -0.299; C -0.798 3.460 0.885; H 2.388 2.144 -1.851; H 3.452 2.944 -0.682; H 1.905 3.668 -1.104; H 2.379 1.057 0.420; H 1.811 2.548 1.126; H -0.227 3.152 -1.158; H -1.480 2.079 -0.600; H 0.101 4.003 1.183; H -1.146 2.890 1.749; H -1.560 4.203 0.635; C -2.436 -0.136 2.000; C -2.692 -0.217 0.511; N -1.529 -0.710 -0.222; C -1.797 -0.755 -1.667; C -2.685 -1.902 -2.118; H -2.209 -1.123 2.411; H -3.314 0.252 2.519; H -1.596 0.528 2.216; H -2.970 0.775 0.132; H -3.560 -0.862 0.333; H -2.239 0.201 -1.975; H -0.842 -0.820 -2.199; H -3.673 -1.856 -1.657; H -2.236 -2.862 -1.855; H -2.824 -1.872 -3.200; Be -0.692 -2.050 0.412; C -0.352 -4.668 2.947; C -0.254 -4.406 1.450; N -1.172 -3.410 0.946; C -2.566 -3.777 1.040; C -2.959 -5.030 0.268; H -0.196 -3.746 3.512; H 0.401 -5.395 3.263; H -1.329 -5.068 3.226; H 0.762 -4.079 1.218; H -0.377 -5.363 0.921; H -2.878 -3.908 2.089; H -3.160 -2.942 0.663; H -2.483 -5.925 0.672; H -2.671 -4.944 -0.782; H -4.039 -5.185 0.317; C 1.174 -0.866 2.664; C 1.797 -1.459 1.419; N 0.885 -1.428 0.279; C 1.506 -2.031 -0.910; C 2.545 -1.165 -1.598; H 0.913 0.184 2.508; H 1.870 -0.919 3.503; H 0.268 -1.408 2.943; H 2.099 -2.495 1.618; H 2.719 -0.915 1.187; H 1.950 -2.994 -0.626; H 0.718 -2.275 -1.631; H 3.383 -0.935 -0.939; H 2.105 -0.220 -1.924; H 2.947 -1.678 -2.475"}}, {"species": "Be(NEt2)2", "name": "bis(diethylamido)beryllium", "formula": "C8H20BeN2", "spin": "singlet", "starts_relaxed": {"by the learned potential": 48, "by DFT, until clearly higher": 2}, "in_PBE0-D3(BJ)": {"bonds_to_the_centre": [{"ligand": "NEt2", "count": 2, "distances_Å": {"Be–N": 1.512}, "bond_order": 0.51, "relaxed_force_constant_N_per_m": 424, "ligand's_intrinsic_charge_e": -0.77}], "angles_degrees": {"N–Be–N": [177]}, "centre's_charge_e": {"intrinsic": 1.54, "Bader": 1.69}, "dipole_moment_D": 0.17, "highest_filled_level_eV": -5.96, "orbital_gap_eV": 5.76, "zero_point_energy_kJ_per_mol": 734.0, "entropy_at_298_K_J_per_mol_K": 510, "strongest_harmonic_infrared_bands_[cm⁻¹,km/mol]": [[1210, 182], [1364, 156], [1549, 237], [2961, 248], [2967, 243]], "atoms_Å": "Be 0.000 0.000 0.000; C -1.669 1.953 1.238; C -1.598 0.626 1.964; N -0.699 -0.291 1.309; C -0.504 -1.539 2.014; C -1.709 -2.470 1.998; H -0.686 2.429 1.196; H -2.023 1.820 0.212; H -2.354 2.640 1.738; H -1.267 0.795 3.001; H -2.613 0.210 2.037; H -0.224 -1.335 3.059; H 0.349 -2.062 1.570; H -1.486 -3.400 2.526; H -2.576 -2.016 2.481; H -1.988 -2.716 0.971; C 2.573 1.236 -0.048; C 2.025 0.846 -1.405; N 0.728 0.225 -1.309; C 0.190 -0.153 -2.591; C -1.169 -0.809 -2.470; H 2.671 0.361 0.601; H 1.915 1.953 0.450; H 3.558 1.695 -0.141; H 1.971 1.741 -2.045; H 2.735 0.167 -1.902; H 0.880 -0.840 -3.104; H 0.109 0.731 -3.244; H -1.891 -0.134 -2.002; H -1.114 -1.717 -1.863; H -1.559 -1.086 -3.451"}}], "notes_on_the_results": {"remarks": ["The dimer is bridged by 2 NEt2."]}, "run_times": ["search over shapes, conformers and spins, with the learned potential OrbMol-v2, 2 runs (31 to 62 atoms): 359 to 968 s each on 4 vCPUs (AMD EPYC, Intel Xeon).", "PBE0-D3(BJ) relaxations and vibrations, in the DFT code (62 atoms): 1,066 s on 32 vCPUs (AMD EPYC).", "single points in four functionals, with PBE0's charges and bond orders, in the DFT code (62 atoms): 525 s on 32 vCPUs (AMD EPYC).", "PBE0-D3(BJ) relaxations and vibrations, in the DFT code (31 atoms): 299 s on 16 vCPUs (AMD EPYC).", "single points in four functionals, with PBE0's charges and bond orders, in the DFT code (31 atoms): 126 s on 16 vCPUs (AMD EPYC)."]}